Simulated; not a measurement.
{"formula": "Hf2SnSb3", "space_group": "P-4m2", "property": "orbital make-up of the electronic states", "method": {"name": "r²SCAN, with Löwdin's projections of the states", "program": "our DFT code", "known_error": "In our tests on 61 crystals, our DFT code and VASP agreed within 0.05 eV on a centre and 1 point on a share nine times in ten, but another choice of orbitals often changes a share by 10 to 60% of itself, and typically moves a centre by 0.1 eV, or by 0.3 for an early metal's d and 0.7 for a metal's p."}, "notes": ["Our DFT code projects the states on free atoms' orbitals, made orthogonal by Löwdin's method, and our own script averages over energy, so counts and shares are approximate.", "A shell's centre is the mean energy of the middle 80% of its filled states, over all its element's atoms, and its marks are the means around their 10% and 90% points. Its count includes its share of the bonds, so a formally empty shell has one too.", "Energies are from the Fermi level, and states are counted down to −17 eV. A shell may have gaps between its marks, so its centre is a mean and needn't be a level. Weight in a distant band can pull a mark far out, and the centre too.", "Densities of states are of both spins, and are converged to about 5%, except beside narrow peaks and in dips. Those at the Fermi level are averaged over about 0.1 eV, so beside a steep edge they take in its tail.", "The rest of the states lies in shells that aren't named, such as most elements' outer s, or in no orbital, as between the atoms. Most metals' empty p shells aren't projected on, so their neighbours' counts and shares take in part of that weight.", "These states are calculated without spin–orbit coupling, which would split Hf 5d, Sb 5p and Sn 5p.", "The remaining notes are on the crystal's structure and ground state.", "r²SCAN puts grey tin, the reference for Sn, about 0.1 eV per atom too far below white tin, the metal (against the real difference in Mehl et al., arXiv:2010.07168). So a metal's formation energy can be about 0.1 eV too high for each Sn atom, as our fit to measured intermetallics also finds, with a wide scatter. That changes its energy above the hull only where elemental Sn is a competing phase."], "values": {"filled_shells": {"Hf 5d": {"electrons_per_atom": 3.1, "centre_eV": -2.4, "lower_mark_eV": -7.4, "upper_mark_eV": -0.6}, "Sn 5s": {"electrons_per_atom": 1.4, "centre_eV": -7.82, "lower_mark_eV": -12.0, "upper_mark_eV": -2.6}, "Sn 5p": {"electrons_per_atom": 2.7, "centre_eV": null, "lower_mark_eV": null, "upper_mark_eV": -1.0}, "Sb 5s": {"electrons_per_atom": 1.6, "centre_eV": -9.51, "lower_mark_eV": -11.7, "upper_mark_eV": -5.4}, "Sb 5p": {"electrons_per_atom": 3.5, "centre_eV": -3.08, "lower_mark_eV": -6.7, "upper_mark_eV": -1.0}}, "states_at_the_fermi_level_per_eV_per_atom": 0.31, "mean_states_per_eV_per_atom_in_ranges_from_the_fermi_level": {"−1.5 to 0 eV": 0.58, "−0.3 to 0 eV": 0.32, "0 to 0.3 eV": 0.39, "0 to 1.5 eV": 0.27}, "shares_at_the_fermi_level_percent": {"Hf 5d": 42, "Sb 5p": 37, "Sn 5p": 10, "Sb 5s": 3, "Sn 5s": 2, "the rest": 5}, "states_at_the_fermi_level_per_eV_per_atom_of_its_element": {"Hf 5d": 0.4, "Sn 5s": 0.044, "Sn 5p": 0.19, "Sb 5s": 0.02, "Sb 5p": 0.23}}, "structure": {"cell": {"a": 4.063, "c": 8.662}, "sites": [["Hf", "2g", 0, 0.5, 0.2661], ["Sn", "1a", 0, 0, 0], ["Sb", "1b", 0.5, 0.5, 0], ["Sb", "2g", 0, 0.5, 0.6143]], "relaxed_in": "r²SCAN", "starting_structure": "a calculated one, made by putting other elements into a structure from the Materials Project or the Crystallography Open Database and relaxing it with the learned potential PET-OMat"}, "ground_state": {"method": "r²SCAN", "program": "our DFT code", "energy_above_hull_meV_per_atom": 37, "magnetic_order": "none"}, "notes_on_the_results": {"notes": ["Part of Sn 5p lies far down, among the s bands, which pull its lower mark down to −10.1 eV, and can pull its centre too, which comes out at −3.92 eV, so neither is given as a value.", "Within 1.5 eV of the Fermi level the density of states, per eV and atom and averaged over about 0.1 eV, is highest (1.02) at −1.45 eV. It stays above half of that from −2.88 to −0.68 eV, which reaches beyond those 1.5 eV. Within 1.5 eV of the Fermi level it is lowest (0.14) at +0.50 eV."]}, "run_times": {"this_property": ["Our DFT code, r²SCAN single point with density of states (6 atoms, 324 k-points, 2,048-point k-mesh for the density of states): 61 s on 4 vCPUs (AMD EPYC)."]}}